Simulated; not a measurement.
{"formula": "VCoNiPt", "space_group": "Pmmm", "property": "magnetic ground state among collinear orders", "method": {"name": "r²SCAN", "program": "dft", "known_error": "On metals of V to Ni other than oxides and halides in our tests, it told rightly whether a magnet has a net moment or is an antiferromagnet in 82 of 96, made strong magnets' net moments 14% too large on average, and gave moments to 13 of 22 that have no magnetic order. Its competing phases and elements may have used any of our builds. Put on one zero, their energies agreed within 0.13 meV per atom in nine of ten, but about one magnetic run in fifty ended in another state."}, "notes": ["The moments are spins alone, and a site's is that within a sphere whose radius is about 0.4 of its atom's shortest bond.", "The values with spin–orbit coupling rest on a further run, with no atom moved and the spins started along c. All the others leave it out.", "The polarisation is averaged over about 0.1 eV.", "Moments that are too large can reverse the polarisation's sign, as they do in iron.", "r²SCAN puts the magnetic metals Cr, Fe and Co too low in energy beside many of their compounds, so one that has been made can seem unstable, most of all where that element is among its competing phases.", "In our tests r²SCAN made most magnetic metals' net moments too large, a few by over half. A weak moment can be several times too large, and even a large one may not be real."], "caution": "Some of these results are doubtful; see the notes after them.", "structure": {"cell": {"a": 3.628, "b": 3.637, "c": 3.766}, "sites": [["V", "1a", 0, 0, 0], ["Co", "1f", 0.5, 0.5, 0], ["Ni", "1d", 0.5, 0, 0.5], ["Pt", "1g", 0, 0.5, 0.5]], "relaxed_in": "r²SCAN", "starting_structure": "a calculated one from the Alexandria database"}, "values": {"magnetic_order": "ferrimagnetic", "kind_of_order_is_decided_in_this_method": true, "net_moment_μB_per_formula_unit": 0.09, "magnetisation_T": 0.022, "site_moments_μB": {"V": 1.57, "Co": -1.48, "Ni": -0.28, "Pt": -0.09}, "spin_polarisation_at_fermi_level_percent": 89, "with_spin_orbit": {"sizes_of_spin_moments_μB": {"V": 1.55, "Co": 1.48, "Ni": 0.27}, "net_spin_moment_μB_per_formula_unit": 0.09}, "without_it_on_the_same_k_points": {"sizes_of_spin_moments_μB": {"V": 1.58, "Co": 1.48, "Ni": 0.28}, "net_spin_moment_μB_per_formula_unit": 0.09}, "list_of_orders": [{"order": "the ground state's order (spins opposed in all of the Co–V pairs at 2.57 Å, none of the Co–Co pairs at 3.63 Å and none of the V–V pairs at 3.77 Å)", "energy_meV_per_magnetic_atom": 0}, {"order": "spins opposed in all of the Co–V pairs at 2.57 Å, none of the Co–Co pairs at 3.63 Å and all of the V–V pairs at 3.77 Å (0.8 μB on V)", "energy_meV_per_magnetic_atom": 20}, {"order": "spins opposed in half of the Co–V pairs at 2.57 Å, all of the Co–Co pairs at 3.63 Å and all of the V–V pairs at 3.77 Å (0.9 μB on V)", "energy_meV_per_magnetic_atom": 33}]}, "ground_state": {"method": "r²SCAN", "program": "dft", "energy_above_hull_meV_per_atom": 75}, "notes_on_the_results": {"notes": ["By their coarse meshes of k-points, the list's energies can be several meV off.", "Spins are opposed in all of the Co–V pairs at 2.57 Å and in none of the Co–Co pairs at 3.63 Å.", "This is the lowest state found from 11 collinear starts. The list's distances and energies, per V or Co atom, are from rougher runs with fewer k-points, on the structure relaxed from parallel spins. Some spins of a parallel start turned over by themselves, so there is no relaxed parallel state to compare with. The list leaves out further states, from +37 up."]}}